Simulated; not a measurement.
{"formula": "Ni3Zn3Ge", "space_group": "R-3m", "property": "optical response and colour of a metal", "method": {"name": "r²SCAN", "program": "dft", "known_error": "In our tests on 21 metals, its reflectance near 633 nm missed the measured one by 4 percentage points in the median, but by 19 to 28 in copper, TiN and AuAl₂, and in an earlier test by 38 in VN."}, "notes": ["The spectrum is that of independent particles, without local fields or spin–orbit coupling. The free electrons' damping isn't calculated, but taken as 0.1 eV. The transitions between bands are smeared by 0.1 eV, and their lifetimes, which would smooth peaks and dips, are left out.", "A reflectance is a flat surface's at normal incidence, and the colour is that of its mirror reflection in daylight. They and ε are means over polarisations. The film is free-standing and has that mean ε, and the sunlight is AM1.5G. The sphere is far smaller than the wavelength, and a value for a range is a mean over photon energy. The dip is the lowest clear local minimum from 390 to 750 nm, and its place is only rough.", "The lowest plasmon is taken as the first energy at which ε₁ rises through zero with an ε₂ under 2, or under 5 if that zero is sharp. The strongest peak of energy loss can lie far higher. Over 8 eV ε₁ often grazes zero, so the plasmon can be many eV wide, and another zero could have counted. Its energy hasn't been tested against measurement."], "values": {"unscreened_plasma_energy_of_free_electrons_eV": 5.38, "least_unscreened_plasma_energy_over_polarisations_eV": 5.32, "polarisation_of_plasmon_and_onset": "none, as they are those of the mean ε", "lowest_plasmon_eV": 14.51, "interband_onset_eV": null, "reflectance_percent": {"450 nm": 39, "550 nm": 59, "633 nm": 60, "650 nm": 61}, "permittivity_at_633_nm": {"ε1": -6.9, "ε2": 12}, "dip_in_reflectance": {"wavelength_nm": 400, "reflectance_percent": 28}, "interband_ε2": {"0.5 eV": 99, "0.75 eV": 51, "1 eV": 24, "1.25 eV": 16, "1.5 eV": 14, "2 eV": 12, "3 eV": 5.7, "5 eV": 8.7}, "plasmonic_quality_−ε1/ε2_at_633_nm": 0.56, "colour_CIELAB": {"L*": 80, "a*": -5, "b*": 19, "C*": 19}, "sunlight_absorbed_by_an_opaque_piece_percent": 35, "daylight_through_a_10_nm_film_percent": 38, "width_of_hyperbolic_range_eV": 0.0, "absorption_of_a_small_sphere_in_water_um2_per_um3": {"400 to 700 nm": 28, "700 to 1350 nm": 5.3}, "mean_interband_ε2_from_800_to_2500_nm": 35}, "structure": {"cell": {"a": 7.956, "c": 4.965}, "sites": [["Ni", "9d", 0.5, 0, 0.5], ["Zn", "9e", 0.5, 0, 0], ["Ge", "3a", 0, 0, 0]], "relaxed_in": "r²SCAN", "starting_structure": "a calculated one from the Alexandria database"}, "ground_state": {"method": "r²SCAN", "program": "dft", "energy_above_hull_meV_per_atom": 52, "magnetic_order": "none"}, "notes_on_the_results": {"notes": ["The free electrons' plasma energy is 5.38 eV (5.3 across c and 5.5 along c). The mean ε₁ first rises through zero at 2.86 eV, but with an ε₂ of 5.9 that is too damped to count as a plasmon. The lowest zero that is sharp, or has little loss, is the plasmon at 14.51 eV.", "Up to 8 eV, the mean ε₂ of the transitions between bands has a local peak of 13 at 3.8 eV. It is already over 1 at 0.3 eV, the lowest energy that is looked at, so no onset is given. A clear window, in which it stays under 1 just above the plasmon, is looked for only where the plasmon lies under 5 eV.", "At 633 nm, depending on the polarisation, it reflects 63% across c and 55% along c, a contrast of 8 points.", "Between 0.5 and 5 eV, a small sphere of it in water absorbs with its most prominent peak at 2.69 eV, where its cross-section for each volume is 42 μm² per μm³ and ε is −1.7 + 5.9i. By 5 eV that cross-section has risen further, to 60. The sphere's plasmon needs ε₁ near −3.5 and a small ε₂.", "From 4.28 eV to 4.52 eV, ε₁ is negative for one polarisation and positive for another, and that is the widest of several such stretches. But to count as hyperbolic it has to be larger in size than ε₂ in both, and no such range is 0.05 eV wide. Within that stretch it comes nearest at 4.45 eV, where ε is 0.50 + 11i across c and −0.43 + 11i along c."]}, "run_times": {"this_property": ["r²SCAN single point with independent-particle optics (7 atoms, 9×9×9 k-mesh, 99 bands, k·p interpolation between the k-points): 69 s on 4 vCPUs (AMD EPYC)."]}}